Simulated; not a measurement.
{"formula": "La4OsRhCl2", "space_group": "P2/m", "property": "Mössbauer parameters", "of": {"nucleus": "189Os"}, "method": {"name": "r²SCAN+rVV10", "program": "dft", "known_error": "These runs use's own PAW data, which differ from the ground state's."}, "notes": ["The parameters are for atoms at rest. Velocities are for the γ ray of 36.2 keV. The coupling is eQVzz, for the ground level's tabulated quadrupole moment Q of +860 mb (Stone, IAEA, INDC(NDS)-0833, 2021).", "The isomer shift is against a source of ¹⁸⁹Ir, from the density at the nucleus by a straight line that is fitted to the measured shifts of 5 sites. So few sites, none of them in an alloy, make the known error itself unsure, and three of them are complex ions, which we calculated in salts of our own choice. We haven't compared this nucleus's calculated couplings with measured ones.", "Spin–orbit coupling is left out, which can move the gradients at and beside Os. In our tests it moved some heavy elements' by next to nothing, and Bi's in Bi₂Se₃ by over half."], "structure": {"cell": {"a": 7.117, "b": 4.123, "c": 7.899, "beta": 107.45}, "sites": [["La", "2m", 0.2588, 0, 0.7941], ["La", "2n", 0.2317, 0.5, 0.209], ["Os", "1a", 0, 0, 0], ["Rh", "1e", 0.5, 0.5, 0], ["Cl", "1f", 0, 0.5, 0.5], ["Cl", "1g", 0.5, 0, 0.5]], "relaxed_in": "r²SCAN+rVV10", "starting_structure": "a calculated one from the Alexandria database"}, "values": {"sites": {"Os": {"isomer_shift_mm_per_s": -3.43, "quadrupole_coupling_mm_per_s": -14.44, "Vzz_1e21_V_per_m2": -20.3, "asymmetry": 0.23, "Vzz_axis": "at 64° to its shortest bond (to La)"}}}, "ground_state": {"method": "r²SCAN+rVV10", "program": "dft", "energy_above_hull_meV_per_atom": 0, "magnetic_order": "none"}, "notes_on_the_results": {"notes": ["By Löwdin's projections in the DFT code, Os's d orbitals hold 7.28 electrons, and dxy + dx²−y² − (dxz + dyz)/2 − dz² is −0.01, with z along the axis of Vzz. These counts move charge from anions to cations, so they compare only between sites with like neighbours, and to about 0.03 electron. A positive imbalance makes Vzz more positive, but uneven p orbitals, which aren't counted, often outweigh it."]}, "run_times": {"this_property": ["r²SCAN+rVV10 single point with electric field gradients (8 atoms, 1,836 k-points): 1.8 min on 16 vCPUs (Intel Xeon).", "r²SCAN+rVV10 single point with electric field gradients on a coarser k-mesh as a check (8 atoms, 840 k-points): 1.7 min on 4 vCPUs (Intel Xeon).", "r²SCAN+rVV10 single point (8 atoms, 384 k-points): 30 s on 16 vCPUs (Intel Xeon).", "Together these used 43 vCPU-minutes."]}}